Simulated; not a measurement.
{"formula": "Hg3GeO2F6", "space_group": "P-3m1", "property": "relaxed structure and formation energy", "method": {"name": "r²SCAN+rVV10", "program": "dft", "known_error": "On layered crystals in our tests, it missed measured formation enthalpies by 0.08 eV per atom and volumes by 1.9% on average; but in 131 F-rich crystals, r²SCAN+rVV10, mostly without a U, made every volume smaller than the measured one, by 6% on average. Its competing phases and elements may have used any of our builds. Put on one zero, their energies agreed within 0.13 meV per atom in nine of ten, but about one magnetic run in fifty ended in another state."}, "notes": ["A learned potential took the relaxation's first steps, and DFT finished it. No distortion of lower symmetry was looked for, except any that an order of spins or orbitals brings, so the crystal may be unstable against one.", "The values with spin–orbit coupling rest on a further run, with no atom moved. All the others leave it out.", "The hull is built from a list of measured and predicted phases of these elements, in the same method. Most of those were relaxed by a learned potential and then loosely by DFT, which in a few left the potential's cell as it was.", "Our list of phases has no other structure of this formula, so none was compared.", "The gap of a halide in r²SCAN+rVV10 is typically 25 to 35% too narrow, by our tests."], "structure": {"cell": {"a": 6.804, "c": 4.783}, "sites": [["Hg", "3e", 0.5, 0, 0], ["Ge", "1b", 0, 0, 0.5], ["O", "2d", "1/3", "2/3", 0.1221], ["F", "6i", 0.1261, 0.8739, 0.7138]], "relaxed_in": "r²SCAN+rVV10", "before_relaxation": {"source": "a calculated one, made by putting other elements into a structure from the Materials Project or the Crystallography Open Database and relaxing it with the learned potential PET-OMat", "space_group": "P-3m1", "cell": {"a": 6.889, "c": 5.167}, "sites": [["Hg", "3e", 0.5, 0, 0], ["Ge", "1b", 0, 0, 0.5], ["O", "2d", "1/3", "2/3", 0.1163], ["F", "6i", 0.1268, 0.8732, 0.703]]}}, "values": {"formation_energy_eV_per_atom": -1.764, "energy_above_hull_meV_per_atom": 0, "cohesive_energy_eV_per_atom": 3.21, "band_gap_eV": 2.36, "gap_is_direct": false, "least_direct_gap_eV": 2.55, "density_g_per_cm3": 7.1, "volume_Å3_per_atom": 15.98, "magnetic_order": "none", "formation_energy_with_spin_orbit_eV_per_atom": -1.758, "band_gap_with_spin_orbit_eV": 2.3, "least_direct_gap_with_spin_orbit_eV": 2.33, "dimensions_of_bonding": 2, "is_polar": false, "nearest_neighbours_Å": {"Ge–F": 1.8, "Hg–O": 2.05}, "neighbours": {"Hg": "2 O at 2.05 Å (180° apart) and 4 F at 2.63 Å", "Ge": "6 F at 1.80 Å [GeF₆ octahedron]", "O": "3 Hg at 2.05 Å", "F": "1 Ge at 1.80 Å and 2 Hg at 2.63 Å"}, "shortest_distances_of_other_pairs_Å": {"Hg–Hg": 3.4}, "lowest_mixture_of_other_formulas": [{"formula": "HgF2", "space_group": "Pnma", "share_of_atoms": 0.75, "formation_energy_eV_per_atom": -1.662, "structure_is_from": "the Materials Project"}, {"formula": "GeO2", "space_group": "P4_2/mnm", "share_of_atoms": 0.25, "formation_energy_eV_per_atom": -1.903, "structure_is_from": "the Materials Project"}], "energy_above_that_mixture_meV_per_atom": -42}, "notes_on_the_results": {"notes": ["Through its 2 O and 4 F, Hg shares edges with 4 Hg, and corners with 4 Ge. Through its 6 F, Ge shares corners with 12 Hg.", "The strongest bonds, judged by their lengths, form layers and separate GeF₆ groups, and the shortest contact between those is Hg–F at 2.63 Å.", "The formation energy is relative to solid Hg, diamond Ge, O₂ molecules and F₂ molecules.", "The HgF₂ in the mixture lies 8 meV per atom below a measured form, which is in space group Fm-3m (COD 1010580).", "The relaxed crystal is itself among the listed phases, one from OQMD.", "No moments survive from a start with parallel spins.", "The band gap is indirect, from A to Γ. The least direct gap lies at Γ."]}, "run_times": {"relaxation_and_ground_state": ["r²SCAN+rVV10 single point, 2 runs (12 atoms): 3 s (36 k-points) and 12 s (60 k-points, spin-polarised) on 4 vCPUs (Intel Xeon).", "r²SCAN+rVV10 relaxation, 2 runs (12 atoms): 19 s (243 k-points, 2 steps) and 21 s (60 k-points, 7 steps) on 4 vCPUs (Intel Xeon Platinum 8488C).", "r²SCAN+rVV10 single point with band energies, 2 runs (12 atoms, 60 k-points): 7 s (bands at 50 k-points) and 8 s (bands at 13 k-points) on 4 vCPUs.", "r²SCAN+rVV10+SOC single point with band energies (12 atoms, 36 k-points, bands at 8 k-points): 8 s on 4 vCPUs (AMD EPYC 9R45).", "Together these used 5.2 vCPU-minutes."]}}